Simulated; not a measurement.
{"formula": "InIr2O6", "space_group": "P2_1/m", "property": "refractive index and optical absorption", "method": {"name": "r²SCAN by independent particles, moved to HSE06's gap, without excitons, local fields, phonons or spin–orbit coupling", "program": "dft"}, "notes": ["Optical spectrum by independent particles, in the DFT code with r²SCAN, without excitons, local fields, phonons or spin–orbit coupling. Every transition is moved up by 0.52 eV, which makes the least direct gap 0.63 eV, as in HSE06. That is also its band gap.", "The remaining notes are on the crystal's structure and ground state.", "The ground state's band edges weren't searched for again with spin–orbit coupling, so its gap with that may be too wide. The ground state's two gaps alone don't show whether spin–orbit coupling has inverted the bands.", "The gap of an oxide of Zn, Cd, In or tetravalent Sn in r²SCAN is often half the real one.", "r²SCAN can choose the wrong magnetic order, or give one to a crystal that really has none."], "caution": "Some of these results are doubtful; see the notes after them.", "structure": {"cell": {"a": 4.738, "b": 8.922, "c": 4.893, "beta": 90.66}, "sites": [["In", "2e", 0.0108, 0.25, 0.2085], ["Ir", "4f", 0.4977, 0.0781, 0.7201], ["O", "2e", 0.2744, 0.25, 0.5684], ["O", "2e", 0.7132, 0.25, 0.8717], ["O", "4f", 0.2382, 0.5794, 0.5864], ["O", "4f", 0.2855, 0.077, 0.0597]], "relaxed_in": "r²SCAN", "starting_structure": "a calculated one from the Alexandria database"}, "values": {"refractive_index_at_589_nm": null, "onset_of_direct_absorption_at_1_per_μm_eV": null}, "ground_state": {"method": "r²SCAN", "program": "dft", "energy_above_hull_meV_per_atom": 88, "magnetic_order": "antiferromagnetic"}, "notes_on_the_results": {"notes": ["The unshifted direct gap is under 0.15 eV. The dipoles grow as one over that gap, and a shift doesn't shrink them, so the absorption near the edge can be far too high. So none of the figures in these notes is given as a value.", "The transition across r²SCAN's least direct gap is forbidden or nearly so: its Kane energy 2|p|²/m is under 0.01 eV. No transition at that point up to 3.0 eV higher has a mean Kane energy of 1 eV.", "Averaged over polarisations, absorption reaches 1 per μm (10⁴ cm⁻¹) at 0.64 eV, which is 0.01 eV above the band gap of 0.63 eV, and 10 per μm at 0.83 eV. At 589 nm (2.10 eV) it is 18 per μm.", "Some polarisation reaches 1 per μm at 0.63 eV, and at 0.80 eV all of them do, a spread of 0.17 eV. The first polarisation lies along b and the last at 10° from a, 90° apart.", "Up to 8 eV, the mean ε₂ has peaks of 19 at 1.0 eV, 7.5 at 3.0 eV and 7.6 at 7.5 eV.", "With the ions held, the mean permittivity is 15.28 in the static limit, for a long-wave index of 3.91 and a birefringence of 1.329. At 589 nm the mean refractive index is 2.18 (2.00 at 14° from c, 2.14 at 14° from a and 2.61 along b), with a birefringence of 0.613. That photon's energy lies above the direct gap, so the index there is the real part of a complex one, and can change fast with the wavelength. The mean index rises by 0.7171 from 656 to 486 nm, for an Abbe number of 1.7, which doesn't count, since the crystal absorbs at or near those wavelengths.", "Sunlight (AM1.5G) offers 61.3 mA/cm² above the band gap of 0.63 eV, of which a film 500 nm thick on a mirror, with no reflection at its front, absorbs 61.0. With only the radiative loss of a perfect absorber with that gap, the film's efficiency would be 20.2%.", "The shift exceeds the gap that it corrects, so the strength of the absorption near the edge is uncertain. In a magnet one shift for all transitions is crude, and those within an ion's own shell, which colour many such crystals, are missing. If p, d or f levels of Ir form a band edge, spin–orbit coupling mixes them, which can brighten a weak or forbidden transition, though not one that parity forbids, and can shrink the spread between polarisations.", "HSE06 can hold up moments and open a false gap in a compound of a 4d or 5d metal that is really a metal, as many ruthenates and molybdates are.", "The remaining notes are on the crystal's structure and ground state.", "The crystal's relaxation began in space group P-31m with 9 atoms in the primitive cell, and didn't keep that symmetry.", "The pattern of the opposed spins is in doubt, since the order that was lowest in rougher runs seems to lack a change of structure by which the ground state gained.", "Against the structure on which the magnetic orders were first compared, the lowest one's relaxation strains the crystal by up to 2.8% and shifts atoms by up to 0.21 Å."], "on_the_method": {"known_error": "Our tests don't cover a spectrum that fails its checks."}}, "run_times": {"this_property": ["HSE06 single point with band energies, 2 runs (36 atoms, 3×3×3 k-mesh, bands at 7 k-points, spin-polarised): 77 s to 3.9 min each on 32 vCPUs (Intel Xeon).", "PBEsol+U single point, 6 runs (36 atoms, 8 k-points, spin-polarised): 14 to 28 s each on 4 vCPUs, summing to 1.9 min.", "PBEsol+U search for the lowest filling of the orbitals (36 atoms, 8 k-points, spin-polarised, light settings): 2.0 min on 4 vCPUs (AMD EPYC 9R45).", "HSE06 single point with band energies (36 atoms, 3×3×3 k-mesh, bands at 7 k-points, spin-polarised): 5.8 min on 32 vCPUs (AMD EPYC).", "r²SCAN single point with independent-particle optics, 2 runs (36 atoms, 96 k-points, spin-polarised): 50 s (1 k-point for the optics, 81 empty bands) and 36 min (135 empty bands) on 16 vCPUs (AMD EPYC).", "Together these used 16 vCPU-hours."]}}